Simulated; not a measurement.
{"formula": "AgCuZnSnSe4", "space_group": "I-4", "property": "point defect", "of": {"defect": "F on Se's site"}, "method": {"name": "DD-RSH-CAM supercell at one k-point, with the atoms held where r²SCAN+rVV10 left them after a search in PBEsol, and corrected for its size", "program": "VASP 6.6.1, with our DFT code for the band gap and the permittivities, and pydefect 0.10.1 for the correction", "known_error": "Seventeen donors' levels were 0.19 eV from measured ones on average, but the six deeper than 0.1 eV were 0.4 off and the worst 1.7."}, "notes": ["Those differ slightly, which adds to the error of any difference between the runs, and can by itself fail a check.", "Charges from +1 to −1 were calculated, in a supercell of 48 atoms whose images lie 10.8 Å apart. There, at one mean-value k-point, away from Γ, VASP relaxed eleven defect structures with PBEsol, and then, with r²SCAN+rVV10, the best at each charge that the defect held. A relaxation stops, often at its first step in the second functional, once it is predicted to gain under 4 meV more in the first or 8 meV in the second, and that gain is counted. One that runs out of steps may have up to 50 meV left. The size correction (after Kumagai and Oba) uses a static permittivity of 12.4 to 12.9 by axis, from our DFT code's perturbation theory with r²SCAN. That functional gives this crystal a direct gap of only 0.13 eV, so the permittivity is a rough one, from a coarse k-mesh that avoids the points of high symmetry.", "Only the nearest neighbours are listed, so longer bonds may be left out.", "The remaining notes are on the crystal's structure and ground state.", "r²SCAN+rVV10 puts Cu's and Ag's filled d levels too high, so such a compound's gap is typically 0.6 to 1.1 eV too narrow, and can close."], "values": {"host_band_gap_eV": 1.06, "stable_charges": [1, -1], "transition_levels": [{"charges": "+1/-1", "above_valence_band_eV": 0.78, "below_conduction_band_eV": 0.27}]}, "structure": {"cell": {"a": 5.804, "c": 11.531}, "sites": [["Ag", "2a", 0, 0, 0], ["Cu", "2c", 0, 0.5, 0.25], ["Zn", "2b", 0, 0, 0.5], ["Sn", "2d", 0, 0.5, 0.75], ["Se", "8g", 0.2257, 0.2497, 0.3727]], "relaxed_in": "r²SCAN+rVV10", "starting_structure": "a calculated one from the Open Quantum Materials Database"}, "ground_state": {"method": "r²SCAN+rVV10", "program": "our DFT code", "energy_above_hull_meV_per_atom": 21, "magnetic_order": "none"}, "notes_on_the_results": {"notes": ["VASP then ran DD-RSH-CAM on three of the defect's structures and on the perfect cell, with the atoms held. Those are the states that were stable in r²SCAN or might become so, and the hybrid hasn't tested any other charge. The valence-band top is the perfect cell's highest level, moved by r²SCAN's step from its k-point to the true top, and the gap of 1.1 eV is DD-RSH-CAM's by our DFT code. These values leave out spin–orbit coupling, which narrows the ground state's gap by 0.04 eV. DD-RSH-CAM's share of exact exchange falls from 100% at short range to 8% at long range, which is the inverse of the crystal's electronic permittivity, and is half way between at 0.4 Å. In our tests DD-RSH-CAM gives Cu₂O its measured gap, but makes those of CuCl, CuBr and CuI 0.5 to 0.8 eV too wide.", "As the Fermi level rises through the gap, the defect's charge goes from +1 to −1. (+1/−1) lies 0.78 eV above the valence-band top and 0.27 eV below the conduction-band bottom. It takes more than one electron at once (negative U), and there the charge 0 lies 0.26 eV higher.", "Counting from the valence-band top, the study from r²SCAN+rVV10's energies, in HSE06's gap of 0.8 eV, has (+1/−1) at 0.47 eV. That puts (+1/−1) 0.32 eV below HSE06's conduction-band bottom.", "At a charge of +1, it has 1 Sn at 2.08 Å and 1 Zn at 2.11 Å, where Se had 1 Cu at 2.41 Å, 1 Zn at 2.44 Å, 1 Sn at 2.58 Å and 1 Ag at 2.61 Å (of which 1 Ag is now 3.27 Å away and 1 Cu is now 3.79 Å away), and lies 0.8 Å off the site. At a charge of −1, it has 1 Zn at 1.95 Å, 1 Cu at 2.31 Å and 1 Ag at 2.50 Å, where Se had 1 Cu at 2.41 Å, 1 Zn at 2.44 Å, 1 Sn at 2.58 Å and 1 Ag at 2.61 Å (of which 1 Sn is now 2.98 Å away), and lies 0.9 Å off the site."]}, "run_times": {"this_property": ["Our DFT code, r²SCAN DFPT permittivity and Born charges with their ground state (8 atoms, 200 k-points, 8×8×8 k-mesh for the density and further k-points of its own for the field's response): 5.2 min on 4 vCPUs (AMD EPYC 9R45).", "Our DFT code, RPA@r²SCAN dielectric matrix at one q-point with its ground state (8 atoms, 4 k-points, 810 empty bands, 150 eV screening cutoff): 19 s on 16 vCPUs (AMD EPYC).", "Our DFT code, DD-RSH-CAM single point (8 atoms, 75 k-points): 72 s on 16 vCPUs (AMD EPYC).", "Our DFT code, DD-RSH-CAM's screened stand-in single point with band energies (8 atoms, 75 k-points, bands at 1 k-point): 82 s on 16 vCPUs (AMD EPYC).", "Our DFT code, r²SCAN single point, 2 runs (8 atoms): 15 s (200 k-points) and 30 s (4×4×4 k-mesh) on 4 vCPUs.", "Our DFT code, r²SCAN single point with band energies, 4 runs (8 atoms): from 11 s (5×5×5 k-mesh, bands at 4 k-points) to 27 s (128 k-points, bands at 97 k-points) on 4 vCPUs (Intel Xeon 6975P-C), summing to 64 s.", "Our DFT code, HSE06 single point with band energies, 2 runs (8 atoms, 75 k-points): 46 s (bands at 3 k-points) and 68 s (bands at 1 k-point) on 16 vCPUs (AMD EPYC).", "Our DFT code, HSE06 single point (8 atoms, 75 k-points): 39 s on 16 vCPUs (AMD EPYC).", "Our DFT code, r²SCAN DFPT permittivity and Born charges with their ground state (8 atoms, 4×4×4 k-mesh): 11 min on 4 vCPUs (Intel Xeon 6975P-C).", "Our DFT code, r²SCAN DFPT Γ-point phonons with their ground state (8 atoms, 4×4×4 k-mesh): 23 min on 4 vCPUs (AMD EPYC 9R45).", "pydefect, finite-size charge corrections, 12 runs: 2 to 3 s each on 4 vCPUs (AMD EPYC), summing to 32 s.", "Its runs, timed or not, include those on the perfect crystal, and the semilocal search for the defect's structures."]}}